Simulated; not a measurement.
{"formula": "ZnBeO2", "space_group": "I-42d", "property": "band gap", "method": {"name": "HSE06, without phonons or spin–orbit coupling, but for the values that name the coupling", "program": "dft"}, "values": {"band_gap_eV": 4.62, "gap_type": "direct", "valence_top_at": "Γ", "conduction_bottom_at": "Γ", "least_direct_gap_eV": 4.62, "band_gap_with_spin_orbit_eV": 4.62}, "structure": {"cell": {"a": 4.255, "c": 7.917}, "sites": [["Zn", "4a", 0, 0, 0], ["Be", "4b", 0, 0, 0.5], ["O", "8d", 0.312, 0.25, 0.125]], "relaxed_in": "r²SCAN", "starting_structure": "a calculated one from the Materials Project"}, "ground_state": {"method": "r²SCAN", "program": "dft", "energy_above_hull_meV_per_atom": 43, "band_gap_eV": 3.37, "magnetic_order": "none"}, "notes_on_the_results": {"notes": ["Spin–orbit coupling doesn't change the gap in r²SCAN on this structure, and so is taken not to change HSE06's."], "on_the_method": {"known_error": "In our tests on crystals other than halides to which it gave 4 to 6 eV, HSE06 missed 14 measured band gaps by 0.4 eV on average, nearly always too narrow, and 28 edges of absorption by as much, either way."}}, "run_times": {"this_property": ["HSE06 single point with band energies (8 atoms, 75 k-points, bands at 1 k-point): 8 s on 16 vCPUs (Intel Xeon).", "r²SCAN+SOC single point with band energies (8 atoms, 128 k-points, with a search for the band edges): 11 s on 16 vCPUs (AMD EPYC).", "Together these used 5.1 vCPU-minutes.", "Of these, the runs added for a study of the band edges with spin–orbit coupling used 2.9 vCPU-minutes."]}}